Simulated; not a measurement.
{"formula": "V4Fe5Ga", "space_group": "P4/mmm", "property": "magnetic moments under pressure", "method": {"name": "r²SCAN, from cells of slightly less and more volume with the shape and atoms relaxed, at 0 K", "program": "dft", "known_error": "In our tests of r²SCAN on three strongly magnetic metals, the net moment's fall with pressure was within 12% of the measured one in two of them, but three times too small in YFe₂, and in 29 crystals whose d ln m/d ln V was 1 or more, another meta-GGA found no magnetic order in half, and typically differed by a factor of two in the rest."}, "notes": ["r²SCAN can give V, Cr or Mn moments that are too large, or that the real metal lacks, and may then make it far too soft. In one test, on ten metals in which a third or more of the atoms were of those elements and had at least 1 μB, three bulk moduli were 24 to 43% below the measured ones, and the rest within 18%.", "The remaining notes are on the crystal's structure and ground state.", "r²SCAN puts the magnetic metals Cr, Fe and Co too low in energy beside many of their compounds, so one that has been made can seem unstable, most of all where that element is among its competing phases.", "r²SCAN can give a metal moments that are too large, or that the real one lacks, and can choose the wrong order."], "structure": {"cell": {"a": 2.938, "c": 14.422}, "sites": [["V", "2g", 0, 0, 0.1024], ["V", "2g", 0, 0, 0.3064], ["Fe", "1c", 0.5, 0.5, 0], ["Fe", "2h", 0.5, 0.5, 0.2028], ["Fe", "2h", 0.5, 0.5, 0.3976], ["Ga", "1b", 0, 0, 0.5]], "relaxed_in": "r²SCAN", "starting_structure": "a calculated one from the Alexandria database"}, "values": {"log_moment_slope_with_log_volume": 2.88, "hydrostatic_bulk_modulus_GPa": 115}, "ground_state": {"method": "r²SCAN", "program": "dft", "energy_above_hull_meV_per_atom": 105, "magnetic_order": "antiferromagnetic"}, "notes_on_the_results": {"notes": ["With 2% less and more volume (steps of 0.02 in ln V), and the shape and atoms relaxed, in the same magnetic order, the pressure changes by +2.34 and −2.26 GPa, which is a bulk modulus of 115 GPa. Each 1% of volume changes a by 0.37% and c by 0.26%.", "The integral of the spin density's size, which is 1.74 μB per atom, changes by −6.07% when squeezed and by +5.46% when stretched, so d ln m/d ln V is 2.88."]}, "run_times": {"this_property": ["r²SCAN relaxation in a fixed cell, 7 runs (20 atoms, 392 k-points, spin-polarised): from 24 s to 76 s (both of those: 1 step) on 16 vCPUs, summing to 5.7 min."]}}